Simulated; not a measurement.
{"formula": "Ho2Ni3Si5", "space_group": "Ibam", "property": "optical response and colour of a metal", "method": {"name": "r²SCAN", "program": "our DFT code", "known_error": "In our tests on 21 metals, its reflectance near 633 nm missed the measured one by 4 percentage points in the median, but by 19 to 28 in copper, TiN and AuAl₂, and in an earlier test by 38 in VN."}, "notes": ["The spectrum is that of independent particles, without local fields or spin–orbit coupling. The free electrons' damping isn't calculated, but taken as 0.1 eV. The transitions between bands are smeared by 0.1 eV, and their lifetimes, which would smooth peaks and dips, are left out.", "A reflectance is a flat surface's at normal incidence, and the colour is that of its mirror reflection in daylight. They and ε are means over polarisations. The film is free-standing and has that mean ε, and the sunlight is AM1.5G. The sphere is far smaller than the wavelength, and a value for a range is a mean over photon energy.", "The 4f electrons of Ho are held in the core, so every transition from or to them is missing.", "The lowest plasmon is taken as the first energy at which ε₁ rises through zero with an ε₂ under 2, or under 5 if that zero is sharp. The strongest peak of energy loss can lie far higher. Over 8 eV ε₁ often grazes zero, so the plasmon can be many eV wide, and another zero could have counted. Its energy hasn't been tested against measurement.", "The remaining notes are on the crystal's structure and ground state.", "Ho is calculated as trivalent, with its 4f electrons held in the core, so their moment and levels are left out. Its PAW file is pslibrary's, regenerated with an added f projector that was set by agreement with VASP."], "values": {"unscreened_plasma_energy_of_free_electrons_eV": 3.38, "least_unscreened_plasma_energy_over_polarisations_eV": 2.71, "polarisation_of_plasmon_and_onset": "along c", "lowest_plasmon_eV": 18.23, "interband_onset_eV": null, "reflectance_percent": {"450 nm": 48, "550 nm": 48, "633 nm": 48, "650 nm": 49}, "permittivity_at_633_nm": {"ε1": 3.8, "ε2": 18}, "interband_ε2": {"0.5 eV": 62, "0.75 eV": 44, "1 eV": 37, "1.25 eV": 28, "1.5 eV": 21, "2 eV": 18, "3 eV": 16, "5 eV": 11}, "colour_CIELAB": {"L*": 75, "a*": 0, "b*": 0, "C*": 0}, "sunlight_absorbed_by_an_opaque_piece_percent": 45, "daylight_through_a_10_nm_film_percent": 25, "width_of_hyperbolic_range_eV": 0.0, "absorption_of_a_small_sphere_in_water_um2_per_um3": {"400 to 700 nm": 13, "700 to 1350 nm": 5.8}, "mean_interband_ε2_from_800_to_2500_nm": 36}, "structure": {"cell": {"a": 9.522, "b": 11.009, "c": 5.605}, "sites": [["Ho", "8j", 0.2363, 0.369, 0], ["Ni", "4a", 0, 0, 0.25], ["Ni", "8j", 0.1136, 0.6339, 0], ["Si", "4b", 0.5, 0, 0.25], ["Si", "8g", 0, 0.235, 0.25], ["Si", "8j", 0.1514, 0.1076, 0]], "relaxed_in": "r²SCAN", "starting_structure": "a calculated one from the Materials Project"}, "ground_state": {"method": "r²SCAN", "program": "our DFT code", "energy_above_hull_meV_per_atom": 0, "magnetic_order_without_4f_moments": "none"}, "notes_on_the_results": {"notes": ["The free electrons' plasma energy is 3.38 eV (2.7 along a, 3.6 along b and 3.8 along c). The plasmon is given for light polarised along c, where the crystal conducts best. That polarisation's ε₁ first rises through zero at 1.66 eV, but with an ε₂ of 18 that is too damped to count as a plasmon. The lowest zero that is sharp, or has little loss, is the plasmon at 18.23 eV.", "For light polarised along c, the ε₂ of the transitions between bands is already over 1 at 0.3 eV, the lowest energy that is looked at, so no onset is given. A clear window, in which it stays under 1 just above the plasmon, is looked for only where the plasmon lies under 5 eV.", "The absorption of a small sphere of it in water has no strong, clear peak between 0.5 and 5 eV, but rises to 45 μm² per μm³ by 5 eV. The sphere's plasmon needs ε₁ near −3.5 and a small ε₂.", "From 0.36 eV to 1.66 eV, ε₁ is negative for one polarisation and positive for another, and that is the widest of several such stretches. But to count as hyperbolic it has to be larger in size than ε₂ in both, and no such range is 0.05 eV wide. Within that stretch it comes nearest at 0.70 eV, where ε is 11 + 51i along a, −12 + 47i along b and −13 + 43i along c."]}, "run_times": {"this_property": ["Our DFT code, r²SCAN single point with independent-particle optics (20 atoms, 256 k-points, 140 empty bands): 42 min on 16 vCPUs (AMD EPYC)."]}}